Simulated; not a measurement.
{"formula": "TaNiTe5", "space_group": "Cmcm", "property": "optical response and colour of a metal", "method": {"name": "r²SCAN+rVV10", "program": "dft", "known_error": "In our tests on 21 metals, its reflectance near 633 nm missed the measured one by 4 percentage points in the median, but by 19 to 28 in copper, TiN and AuAl₂, and in an earlier test by 38 in VN."}, "notes": ["The spectrum is that of independent particles, without local fields or spin–orbit coupling. The free electrons' damping isn't calculated, but taken as 0.1 eV. The transitions between bands are smeared by 0.1 eV, and their lifetimes, which would smooth peaks and dips, are left out.", "A reflectance is a flat surface's at normal incidence, and the colour is that of its mirror reflection in daylight. They and ε are means over polarisations. The film is free-standing and has that mean ε, and the sunlight is AM1.5G. The sphere is far smaller than the wavelength, and a value for a range is a mean over photon energy.", "Local fields would change ε most for light polarised perpendicular to its layers.", "The lowest plasmon is taken as the first energy at which ε₁ rises through zero with an ε₂ under 2, or under 5 if that zero is sharp. The strongest peak of energy loss can lie far higher. Over 8 eV ε₁ often grazes zero, so the plasmon can be many eV wide, and another zero could have counted. Its energy hasn't been tested against measurement."], "values": {"unscreened_plasma_energy_of_free_electrons_eV": 3.0, "least_unscreened_plasma_energy_over_polarisations_eV": 1.36, "polarisation_of_plasmon_and_onset": "along a", "lowest_plasmon_eV": 18.42, "interband_onset_eV": null, "reflectance_percent": {"450 nm": 39, "550 nm": 44, "633 nm": 48, "650 nm": 48}, "permittivity_at_633_nm": {"ε1": 2.0, "ε2": 15}, "interband_ε2": {"0.5 eV": 37, "0.75 eV": 32, "1 eV": 27, "1.25 eV": 19, "1.5 eV": 15, "2 eV": 14, "3 eV": 12, "5 eV": 8.4}, "colour_CIELAB": {"L*": 72, "a*": 2, "b*": 7, "C*": 7}, "sunlight_absorbed_by_an_opaque_piece_percent": 51, "daylight_through_a_10_nm_film_percent": 37, "width_of_hyperbolic_range_eV": 0.0, "absorption_of_a_small_sphere_in_water_um2_per_um3": {"400 to 700 nm": 16, "700 to 1350 nm": 5.8}, "mean_interband_ε2_from_800_to_2500_nm": 25}, "measured": ["Measured: plasma energy 2.6 eV (single crystal, along c, Drude-Lorentz fit to polarized infrared reflectance).", "Measured: plasma energy 3.97 eV (single crystal, along a, Drude-Lorentz fit to polarized infrared reflectance)."], "structure": {"cell": {"a": 3.682, "b": 13.438, "c": 15.102}, "sites": [["Ni", "4a", 0, 0, 0], ["Ta", "4c", 0, 0.4884, 0.25], ["Te", "4c", 0, 0.8298, 0.25], ["Te", "8f", 0, 0.0993, 0.1446], ["Te", "8f", 0, 0.3957, 0.0741]], "relaxed_in": "r²SCAN+rVV10", "starting_structure": "a calculated one from the Materials Project"}, "ground_state": {"method": "r²SCAN+rVV10", "program": "dft", "energy_above_hull_meV_per_atom": 0, "magnetic_order": "none"}, "notes_on_the_results": {"notes": ["The free electrons' plasma energy is 3.00 eV (4.1 along a, 1.4 along b and 2.8 along c). The plasmon is given for light polarised along a, where the crystal conducts best. That polarisation's ε₁ first rises through zero at 1.06 eV, but with an ε₂ of 16 that is too damped to count as a plasmon. The lowest zero that is sharp, or has little loss, is the plasmon at 18.42 eV.", "For light polarised along a, the ε₂ of the transitions between bands is already over 1 at 0.3 eV, the lowest energy that is looked at, so no onset is given. A clear window, in which it stays under 1 just above the plasmon, is looked for only where the plasmon lies under 5 eV.", "At 633 nm, by axis, ε is −4.3 + 20i along a, 11 + 9.8i along b and −0.42 + 15i along c. Depending on the polarisation, it reflects 58% along a, 37% along b and 49% along c, a contrast of 21 points.", "The absorption of a small sphere of it in water has no strong, clear peak between 0.5 and 5 eV, but rises to 52 μm² per μm³ by 5 eV. The sphere's plasmon needs ε₁ near −3.5 and a small ε₂.", "From 4.45 eV to 6.87 eV, ε₁ is negative for one polarisation and positive for another, and that is the widest of several such stretches. But to count as hyperbolic it has to be larger in size than ε₂ in both, and no such range is 0.05 eV wide. Within that stretch it comes nearest at 5.48 eV, where ε is −0.18 + 7.6i along a, 1.6 + 8.9i along b and −1.6 + 9.1i along c."]}, "run_times": {"this_property": ["r²SCAN+rVV10 single point with independent-particle optics (14 atoms, 225 k-points, 123 empty bands): 29 min on 16 vCPUs (AMD EPYC)."]}}